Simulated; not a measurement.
{"formula": "ZnGa2O4", "space_group": "Imma", "property": "point defect", "of": {"defect": "Zn on Ga's site", "site": ["Ga", "4e", 0, 0.25, 0.6347]}, "method": {"name": "HSE06 supercell at one k-point, with the atoms held where r²SCAN left them after a search in PBEsol, and corrected for its size", "program": "VASP 6.6.1, with our DFT code for the band gap and the permittivities, and pydefect 0.10.1 for the correction", "known_error": "This sort of defect wasn't checked systematically, but donors' levels deeper than 0.1 eV were 0.3 eV from measured ones on average, and anion vacancies' 0.5 eV; it binds localised holes less deeply than our study in r²SCAN, by up to 2 eV in the widest gaps."}, "notes": ["Charges from +1 to −1 were calculated, in a supercell of 84 atoms whose images lie 10.2 Å apart. There, at one mean-value k-point, away from Γ, VASP relaxed nine defect structures with PBEsol, and then, with r²SCAN, the best at each charge that the defect held. A relaxation stops, often at its first step in the second functional, once it is predicted to gain under 4 meV more in the first or 8 meV in the second, and that gain is counted. One that runs out of steps may have up to 50 meV left. The size correction (after Kumagai and Oba) uses a static permittivity of 10.8 to 11.9 by axis. Of two sites it is on the one that is lowest at a charge of −1, by 0.37 eV in PBEsol. Its other charges were started only there, and on another site its levels may differ.", "Only the nearest neighbours are listed, so longer bonds may be left out.", "The remaining notes are on the crystal's structure and ground state.", "The gap of an oxide of Zn, Cd, In or tetravalent Sn in r²SCAN is often half the real one."], "caution": "Some of these results are doubtful; see the notes after them.", "values": {"host_band_gap_eV": 3.36, "stable_charges": [0, -1], "further_charges_may_be_stable": true, "transition_levels": [{"charges": "0/-1", "above_valence_band_eV": null, "below_conduction_band_eV": null}]}, "structure": {"cell": {"a": 5.811, "b": 5.934, "c": 8.328}, "sites": [["Zn", "4c", 0.25, 0.25, 0.25], ["Ga", "4a", 0, 0, 0], ["Ga", "4e", 0, 0.25, 0.6347], ["O", "8h", 0, 0.005, 0.2354], ["O", "8i", 0.2352, 0.25, 0.9979]], "relaxed_in": "r²SCAN", "starting_structure": "a guess, made by putting other elements into another crystal's structure, and relaxing or resizing it with learned potentials"}, "ground_state": {"method": "r²SCAN", "program": "our DFT code", "energy_above_hull_meV_per_atom": 57, "magnetic_order": "none"}, "notes_on_the_results": {"notes": ["VASP then ran HSE06 on two of the defect's structures and on the perfect cell, with the atoms held. Those are the states that were stable in r²SCAN or might become so, and the hybrid hasn't tested any other charge. The valence-band top is the perfect cell's highest level, moved by r²SCAN's step from its k-point to the true top, and the gap of 3.4 eV is HSE06's by our DFT code.", "As the Fermi level rises through the gap, the defect's charge goes from 0 to −1. (0/−1) isn't settled: at a charge of 0, the study in r²SCAN, with self-interaction taken out, traps its hole, and the hybrid binds it less than that study does, and by under 0.6 eV if at all, on a structure from that study. It isn't known whether the defect can turn positive.", "Counting from the valence-band top, the study from r²SCAN's energies, in the same gap, has (0/−1) at 0.87 eV. That study's energy at a charge of 0 isn't plain r²SCAN's, whose self-interaction tends to spread a carrier. The trapped hole's energy is taken from its orbital, as calculated in the same structure without that carrier.", "At a charge of −1, it has 4 O at 1.95 to 1.99 Å, where Ga had 4 O at 1.86 to 1.89 Å.", "With self-interaction taken out, the study in r²SCAN traps a hole 0.87 eV from the valence-band top, at a charge of 0. Methods can differ by half an eV or more on such a carrier, even on one structure.", "These further numbers aren't settled. A state at a charge of 0 isn't counted, since a carrier is bound less than in r²SCAN with its self-interaction taken out. If it is counted, then by HSE06's own states, at 0 and −1, (0/−1) lies 0.41 eV above the valence-band top.", "No starting structure put a second hole into the first one's distortion, so a state with two may lie lower than any here, which would deepen its level or add one.", "HSE06 often makes so wide a gap too narrow, by a few tenths of an eV or, in the widest, by over 2 eV, so levels may lie further from one edge or both than is given, and one just inside the true gap may be missed.", "The remaining notes are on the crystal's structure and ground state.", "The crystal lies 57 meV per atom above another structure of this formula, one from the Materials Project in space group Fd-3m."]}, "run_times": {"this_property": ["Our DFT code, r²SCAN single point (14 atoms, 4×4×4 k-mesh): 8 s on 4 vCPUs (AMD EPYC).", "Our DFT code, HSE06 single point (14 atoms, 4×4×4 k-mesh): 16 s on 16 vCPUs (AMD EPYC).", "Our DFT code, r²SCAN single point with band energies (14 atoms, 5×5×5 k-mesh, bands at 4 k-points): 12 s on 4 vCPUs (AMD EPYC).", "Our DFT code, r²SCAN DFPT Γ-point phonons, permittivity and Born charges with their ground state (14 atoms, 5×5×5 k-mesh, further k-points of its own for the field's response): 43 s on 16 vCPUs (AMD EPYC).", "pydefect, finite-size charge corrections, 17 runs: 2 to 4 s each on 4 vCPUs, summing to 40 s.", "Its runs, timed or not, include those on the perfect crystal, and the semilocal search for the defect's structures."]}}